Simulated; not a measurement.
{"title": "On CaF₂(111), one Ca atom takes 1 NMe₂ in exchange for the surface's halide", "sort": "ligand exchange", "process": "A model of a step in thermal atomic layer etching. Materials and reagents are varied systematically, so this pair needn't be a known or workable etch.", "surface": "CaF₂(111). The reacting atom is one of the top Ca atoms, chosen for its low coordination. It starts with 7 F as neighbours, of which no F is terminal.", "notation": "Each energy is that of its equation's right side less the left, so it's negative where energy is released. What isn't in square brackets is a gas. NMe₂ is dimethylamide.", "series": [{"series": "On fluorides and fluorinated surfaces, a metal atom takes 1 NMe₂ in exchange for the surface's halide", "what_changes": "the surface", "here": "CaF₂(111)"}, {"series": "On the (111) face of a fluorite difluoride, a metal atom takes 1 NMe₂ in exchange for the surface's halide", "what_changes": "the compound", "here": "CaF₂"}, {"series": "On CaF₂(111), one Ca atom takes 1 of an anionic ligand in exchange for the surface's halide", "what_changes": "the ligand", "here": "NMe₂"}, {"series": "On CaF₂(111), one Ca atom takes one NMe₂ after another", "what_changes": "their number", "here": 1}], "method": {"slab": "The slab was cut from the crystal, at r²SCAN+rVV10's lattice, as a stoichiometric and nonpolar one whose ending the learned potential PET-MAD chose. Both its sides were relaxed in r²SCAN+rVV10 before its lowest atoms were held. For this record DFT relaxed all but the 24 held atoms of the slab's 108 (Ca₃₆F₇₂), in a periodic cell of 13.27 by 13.27 Å at 60° (1.52 nm²) that is 27.5 Å high.", "dft": "Plane-wave PAW DFT in our DFT code, with a cutoff of 570 eV (around which the plane waves fade out), the Γ point alone, Gaussian smearing of 0.02 eV and a dipole correction. Each gas is one molecule in a box, at the same cutoff. Structures were converged on r²SCAN+rVV10's own forces, to 0.03 eV/Å unless a doubt says otherwise, by our optimiser, in which a learned potential only chooses the next point. Each energy is then a single point with a search for lower electronic states, magnetic ones included. The values in HSE06-D3(BJ), rev-vdW-DF2, RPBE and ωB97M-V are such single points on r²SCAN+rVV10's structures, and not those methods' own minima or saddles. RPBE has no dispersion term, so can put a state that dispersion binds, as it does a large adsorbed molecule, far too high.", "search": "Each changed surface was searched with the potential PET-MAD-S 1.6, learned from r²SCAN without spin, with D3(BJ) added, in 144 to 480 relaxations from random starts, short hot dynamics, ligands placed anew and hops of anions. Only forms in which every ligand is whole and bonded to the reacting atom, and no other metal atom has moved by over 1.6 Å, were counted. Those counts include a deeper search, from new starts and with more moves of anions, for the surface without its Ca atom and 2 F. The vacancy was also searched without the limit on moves, which gained 0.1 eV at most. Molecules' shapes and spins were searched with the learned potential OrbMol-v2. DFT relaxed the lowest one or few of each, and its own lowest is given. A lower form may exist.", "crystal": "The bulk crystal is CaF₂ in the space group Fm-3m, relaxed in r²SCAN+rVV10, with a 7×7×7 mesh of k-points."}, "known_errors": ["This sort missed our check against the temperatures at which chlorosilanes and TiCl₄ begin to etch fluoride powders, which tests only an order. Over 17 cases, the energy of an atom's whole removal from one flat face in r²SCAN+rVV10 put 28 of 38 like pairs (74%) in the measured order, where the mark was 75% and chance gives 50%. Those cases rest on seven slabs, and no other ligand or sort of surface was tested.", "A search with twice the effort and another seed led DFT to a form of one of the changed surfaces over 0.1 eV lower in 11 of 46 repeated cases (by up to 1.33 eV). Those repeats were made without any deeper search. On halides, slabs with 1.5 to 2.1 times the atoms changed 12 cases' energies by 0.076 eV on average (2.1% of their mean size), and by at most 0.22. VASP, on the same structures and where it found the same total moments, changed 26 cases' energies by 0.035 eV on average (1.3% of their mean size), and by at most 0.18. A finer k-mesh changed 24 cases' energies by 0.007 eV on average (0.2% of their mean size), and by at most 0.08.", "With two or more ligands on the atom, one search alone can miss a far lower form. ", "Molecules and crystals passed our check of the changes between like cases, against measured or tabulated enthalpies, which include the vibrations that these energies lack. r²SCAN+rVV10's mean errors, with their shares of the enthalpies' mean size, were 0.17 eV (5%) for 19 sublimations of halides, 0.10 eV (9%) for 13 gaseous dimers and adducts, 0.31 eV (33%) for 9 gas reactions that each exchange two to four F for Cl (half of it from InF₃ alone) and 0.33 eV (35%) for 4 reactions that form gaseous acetylacetonates. In the first two groups its values mostly lie above the enthalpies. On r²SCAN+rVV10's structures the four shares were 4, 8, 50 and 52% in HSE06-D3(BJ); 11, 10, 39 and 46% in rev-vdW-DF2; 43, 42, 41 and 53% in RPBE; 4, 5, 35 and 24% in ωB97M-V.", "Energies are electronic ones, extrapolated to no smearing, with no zero-point, thermal or entropy terms and no spin–orbit coupling. They hold for this slab and coverage, and the slab's size wasn't varied for this case.", "These are differences between minima. No barrier was calculated, nor any decomposition of the ligands, and each gas is the one written molecule, though some would condense or form larger ones."], "values": [{"quantity": "energy to take up the last ligand from its acid", "definition": "[the starting surface] + HNMe₂ → [the surface with 1 NMe₂ on its Ca atom and 1 F fewer] + HF", "eV": {"r²SCAN+rVV10": 2.2, "HSE06-D3(BJ)": 2.07, "rev-vdW-DF2": 2.19, "RPBE": 2.67, "ωB97M-V": 2.21}, "agreement": "The 4 methods with dispersion agree on the sign, and span 0.14 eV, or 6% of r²SCAN+rVV10's value. RPBE, without dispersion, has the same sign as r²SCAN+rVV10."}, {"quantity": "energy for the atom to leave with its ligands", "definition": "[the surface with 1 NMe₂ on its Ca atom and 1 F fewer] → [the surface without its Ca atom and 2 F] + CaF(NMe₂)", "eV": {"r²SCAN+rVV10": 6.01, "HSE06-D3(BJ)": 5.99, "rev-vdW-DF2": 5.35, "RPBE": 3.75, "ωB97M-V": 6.13}, "agreement": "The 4 methods with dispersion agree on the sign, and span 0.78 eV, or 13% of r²SCAN+rVV10's value. RPBE, without dispersion, has the same sign as r²SCAN+rVV10."}, {"quantity": "energy for the atom to leave as its plain halide", "definition": "[the starting surface] → [the surface without its Ca atom and 2 F] + CaF₂", "eV": {"r²SCAN+rVV10": 6.55, "HSE06-D3(BJ)": 6.46, "rev-vdW-DF2": 5.92, "RPBE": 4.75, "ωB97M-V": 6.66}, "agreement": "The 4 methods with dispersion agree on the sign, and span 0.74 eV, or 11% of r²SCAN+rVV10's value. RPBE, without dispersion, has the same sign as r²SCAN+rVV10."}, {"quantity": "energy of the whole removal from this site", "definition": "[the starting surface] + HNMe₂ → [the surface without its Ca atom and 2 F] + CaF(NMe₂) + HF", "eV": {"r²SCAN+rVV10": 8.21, "HSE06-D3(BJ)": 8.06, "rev-vdW-DF2": 7.54, "RPBE": 6.41, "ωB97M-V": 8.34}, "agreement": "The 4 methods with dispersion agree on the sign, and span 0.80 eV, or 10% of r²SCAN+rVV10's value. RPBE, without dispersion, has the same sign as r²SCAN+rVV10."}, {"quantity": "energy of the whole removal from the bulk crystal", "definition": "[one Ca atom's share of the bulk crystal] + HNMe₂ → CaF(NMe₂) + HF", "eV": {"r²SCAN+rVV10": 6.27, "HSE06-D3(BJ)": 6.18, "rev-vdW-DF2": 5.74, "RPBE": 4.86, "ωB97M-V": 6.28}, "agreement": "The 4 methods with dispersion agree on the sign, and span 0.54 eV, or 9% of r²SCAN+rVV10's value. RPBE, without dispersion, has the same sign as r²SCAN+rVV10."}, {"quantity": "energy to take up the last ligand from another reagent", "definition": "[the starting surface] + Ga(NMe₂)₃ → [the surface with 1 NMe₂ on its Ca atom and 1 F fewer] + GaF(NMe₂)₂", "eV": {"r²SCAN+rVV10": 1.46, "HSE06-D3(BJ)": 1.39, "rev-vdW-DF2": 1.5, "RPBE": 1.75, "ωB97M-V": 1.52}, "agreement": "The 4 methods with dispersion agree on the sign, and span 0.13 eV, or 9% of r²SCAN+rVV10's value. RPBE, without dispersion, has the same sign as r²SCAN+rVV10."}, {"quantity": "energy of the whole removal from this site by that reagent", "definition": "[the starting surface] + Ga(NMe₂)₃ → [the surface without its Ca atom and 2 F] + CaF(NMe₂) + GaF(NMe₂)₂", "eV": {"r²SCAN+rVV10": 7.47, "HSE06-D3(BJ)": 7.38, "rev-vdW-DF2": 6.85, "RPBE": 5.5, "ωB97M-V": 7.64}, "agreement": "The 4 methods with dispersion agree on the sign, and span 0.79 eV, or 11% of r²SCAN+rVV10's value. RPBE, without dispersion, has the same sign as r²SCAN+rVV10."}], "states": {"about": "All of these are r²SCAN+rVV10's, unless a key names another method. An atom's number is its place in the cell, and a bonded neighbour is any atom within about 1.3 times the sum of the covalent radii. A slab's gap and edges are those of the whole thin slab at its k-points, surface states and underside included, so they aren't the material's own. Where a molecule has no bound empty level, its LUMO is a state of its box. The dipole is the whole cell's, and is positive where its positive end is on top. Numbers differ from state to state. Positions are those of the reacting atom, its ligands and their bonded neighbours, or of the atoms around a vacancy, with the vacuum along +z.", "each": [{"state": "the starting surface", "formula": "Ca₃₆F₇₂", "bonded_neighbours_Å": {"Ca16": "F64 2.33, F96 2.35, F65 2.35, F86 2.35, F84 2.35, F67 2.35, F87 2.35"}, "bonds_that_tie_it_to_the_surface_Å": {"Ca16": [2.33, 2.35, 2.35, 2.35, 2.35, 2.35, 2.35]}, "bader_charges_e": {"Ca16": 1.7}, "gap_eV": {"r²SCAN+rVV10": 7.54, "HSE06-D3(BJ)": 8.63}, "band_edges_from_the_vacuum_eV": {"r²SCAN+rVV10": {"highest_filled": -8.5, "lowest_empty": -0.96}, "HSE06-D3(BJ)": {"highest_filled": -9.56, "lowest_empty": -0.93}}, "dipole_e_Å": 0.03, "positions_Å": "Ca16 9.95 9.58 13.05; F64 9.95 9.58 10.71; F65 7.74 9.58 12.25; F67 11.06 7.66 12.26; F84 11.06 11.49 12.26; F86 8.85 7.66 13.84; F87 12.16 9.58 13.84; F96 8.85 11.49 13.85"}, {"state": "the surface with 1 NMe₂ on its Ca atom and 1 F fewer", "formula": "Ca₃₆C₂H₆NF₇₁", "other_starts_relaxed_by_dft_lie_higher_by_eV": [0.0, 0.0], "bonded_neighbours_Å": {"Ca16": "F86 2.35, F95 2.35, F67 2.36, F84 2.36, F65 2.37, F64 2.39, N108 2.44"}, "bonds_that_tie_it_to_the_surface_Å": {"Ca16": [2.35, 2.35, 2.36, 2.36, 2.37, 2.39]}, "ligands'_bonds_to_metal_atoms_Å": ["NMe₂: N108–Ca16 2.44, N108–Ca24 2.79, N108–Ca34 2.85, C109–Ca24 2.75, C110–Ca34 2.75"], "rise_from_its_starting_place_Å": 0.07, "bader_charges_e": {"Ca16": 1.67, "N108": -1.24, "sum over the ligands": -0.79}, "gap_eV": {"r²SCAN+rVV10": 3.59, "HSE06-D3(BJ)": 4.25}, "band_edges_from_the_vacuum_eV": {"r²SCAN+rVV10": {"highest_filled": -4.56, "lowest_empty": -0.97}, "HSE06-D3(BJ)": {"highest_filled": -5.18, "lowest_empty": -0.94}}, "dipole_e_Å": 0.0, "positions_Å": "Ca16 9.92 9.57 13.12; Ca24 13.29 7.64 13.06; Ca34 13.30 11.53 13.05; F64 9.94 9.58 10.73; F65 7.71 9.57 12.27; F67 11.09 7.70 12.30; F84 11.10 11.44 12.31; F86 8.82 7.62 13.84; F95 8.82 11.53 13.84; N108 11.89 9.55 14.54; C109 12.09 8.40 15.41; C110 12.10 10.72 15.38; H111 11.74 7.46 14.96; H112 11.52 8.48 16.36; H113 13.14 8.24 15.74; H114 11.74 11.64 14.91; H115 13.16 10.88 15.69; H116 11.55 10.66 16.34"}, {"state": "HNMe₂", "formula": "C₂H₇N", "bonded_neighbours_Å": {"H1": "N2 1.01"}, "bader_charges_e": {"H1": 0.34, "N2": -1.03}}, {"state": "HF", "formula": "HF", "bonded_neighbours_Å": {"H1": "F2 0.92"}, "bader_charges_e": {"H1": 0.72, "F2": -0.72}}, {"state": "the surface without its Ca atom and 2 F", "formula": "Ca₃₅F₇₀", "other_starts_relaxed_by_dft_lie_higher_by_eV": [0.26, 0.45], "bonded_neighbours_Å": {"F64": "Ca30 2.25, Ca35 2.25, Ca14 2.38", "F63": "Ca14 2.24, Ca31 2.25, Ca15 2.25", "F66": "Ca21 2.21, Ca23 2.29, Ca15 2.33", "F83": "Ca32 2.21, Ca33 2.29, Ca31 2.33", "F93": "Ca33 2.21, Ca23 2.21", "Ca23": "F93 2.21, F66 2.29, F84 2.37, F37 2.38, F44 2.39, F48 2.43, F86 2.49", "Ca33": "F93 2.21, F83 2.29, F85 2.37, F72 2.38, F44 2.39, F70 2.43, F92 2.49", "Ca35": "F71 2.22, F64 2.25, F74 2.26, F87 2.30, F78 2.31, F90 2.33"}, "gap_eV": {"r²SCAN+rVV10": 6.36, "HSE06-D3(BJ)": 7.39}, "dipole_e_Å": 0.2, "positions_Å": "Ca23 -0.04 7.70 13.10; Ca33 -0.04 11.45 13.10; Ca35 6.43 11.42 12.96; F63 9.95 9.58 10.56; F64 7.56 9.57 12.35; F66 -2.18 7.48 12.32; F83 -2.18 11.68 12.31; F93 -0.58 9.58 14.14"}, {"state": "CaF(NMe₂)", "formula": "CaC₂H₆NF", "bonded_neighbours_Å": {"Ca1": "F2 1.98, N3 2.14, H9 2.57, C5 2.85"}, "bader_charges_e": {"Ca1": 1.58, "F2": -0.82, "N3": -1.27}, "homo_lumo_gap_eV": {"r²SCAN+rVV10": 2.63, "HSE06-D3(BJ)": 2.88}, "positions_Å": "Ca1 7.29 10.40 8.19; F2 6.16 11.53 9.36; N3 7.98 8.37 8.17; C4 7.98 7.10 8.84; C5 8.76 8.29 6.97; H6 7.38 7.16 9.76; H7 8.99 6.77 9.13; H8 7.55 6.29 8.22; H9 8.78 9.26 6.42; H10 9.83 8.04 7.14; H11 8.38 7.55 6.23"}, {"state": "CaF₂", "formula": "CaF₂", "bonded_neighbours_Å": {"Ca1": "F3 1.98, F2 1.98"}, "bader_charges_e": {"Ca1": 1.65, "F3": -0.82}}, {"state": "Ga(NMe₂)₃", "formula": "GaC₆H₁₈N₃", "bonded_neighbours_Å": {"Ga1": "N11 1.81, N20 1.81, N2 1.81"}, "bader_charges_e": {"Ga1": 1.65, "N20": -1.27}}, {"state": "GaF(NMe₂)₂", "formula": "GaC₄H₁₂N₂F", "bonded_neighbours_Å": {"Ga1": "F2 1.76, N3 1.79, N12 1.79"}, "bader_charges_e": {"Ga1": 1.75, "F2": -0.75, "N12": -1.28}}]}, "run_times": ["r²SCAN+rVV10 relaxation in our DFT code, with the learned potential PET-MAD choosing the steps, 10 runs (105 to 116 atoms): 29 to 384 s each on 16 vCPUs (AMD EPYC, Intel Xeon).", "r²SCAN+rVV10 single point in our DFT code, with a search for lower electronic states, 10 runs (105 to 116 atoms): 48 to 192 s each on 16 vCPUs (AMD EPYC, Intel Xeon).", "search for low forms with the learned potential PET-MAD and D3(BJ), 5 runs (105 to 116 atoms): 1,734 to 3,940 s each on 16 vCPUs (AMD EPYC).", "search for low forms with the learned potential PET-MAD and D3(BJ) (108 atoms): 2,636 s on 32 vCPUs (AMD EPYC).", "rev-vdW-DF2 single point in our DFT code, with a search for lower electronic states, 4 runs (105 to 116 atoms): 33 to 83 s each on 16 vCPUs (AMD EPYC).", "RPBE single point in our DFT code, with a search for lower electronic states, 4 runs (105 to 116 atoms): 28 to 50 s each on 16 vCPUs (AMD EPYC).", "HSE06-D3(BJ) single point in our DFT code, with a search for lower electronic states, 2 runs (108 to 116 atoms): 13 to 19 s each on one H100.", "ωB97M-V single point in our DFT code, with a search for lower electronic states, 3 runs (105 to 108 atoms): 31 to 35 s each on one H200.", "ωB97M-V single point in our DFT code, with a search for lower electronic states (116 atoms): 45 s on one H100.", "search for a molecule's low forms with the learned potential OrbMol-v2, 6 runs (2 to 28 atoms): 8 to 105 s each on 8 vCPUs (AMD EPYC, Intel Xeon).", "r²SCAN+rVV10 relaxation of a molecule in our DFT code, with the learned potential OrbMol-v2 choosing the steps, 6 runs (2 to 28 atoms): 12 to 39 s each on 16 vCPUs (AMD EPYC).", "r²SCAN+rVV10 single point of a molecule in our DFT code, with a search for lower electronic states, 4 runs (2 to 11 atoms): 32 to 53 s each on 8 vCPUs (AMD EPYC).", "rev-vdW-DF2 single point of a molecule in our DFT code, with a search for lower electronic states, 4 runs (2 to 11 atoms): 18 to 44 s each on 8 vCPUs (AMD EPYC).", "RPBE single point of a molecule in our DFT code, with a search for lower electronic states, 4 runs (2 to 11 atoms): 9 to 24 s each on 8 vCPUs (AMD EPYC).", "HSE06-D3(BJ) single point of a molecule in our DFT code, with a search for lower electronic states, 3 runs (2 to 10 atoms): 19 to 29 s each on 8 vCPUs (AMD EPYC).", "ωB97M-V single point of a molecule in our DFT code, with a search for lower electronic states, 3 runs (2 to 10 atoms): 57 to 83 s each on 8 vCPUs (AMD EPYC).", "HSE06-D3(BJ) single point in our DFT code, with a search for lower electronic states, 2 runs (105 atoms): 15 to 19 s each on one H200.", "HSE06-D3(BJ) single point of a molecule in our DFT code, with a search for lower electronic states (11 atoms): 14 s on one H100.", "ωB97M-V single point of a molecule in our DFT code, with a search for lower electronic states (11 atoms): 19 s on one H100.", "r²SCAN+rVV10 single point of a molecule in our DFT code, with a search for lower electronic states, 2 runs (20 to 28 atoms): 36 to 44 s each on 16 vCPUs (AMD EPYC).", "rev-vdW-DF2 single point of a molecule in our DFT code, with a search for lower electronic states, 2 runs (20 to 28 atoms): 24 s each on 16 vCPUs (AMD EPYC).", "RPBE single point of a molecule in our DFT code, with a search for lower electronic states, 2 runs (20 to 28 atoms): 15 to 16 s each on 16 vCPUs (AMD EPYC).", "HSE06-D3(BJ) single point of a molecule in our DFT code, with a search for lower electronic states, 2 runs (20 to 28 atoms): 13 to 15 s each on one H200.", "ωB97M-V single point of a molecule in our DFT code, with a search for lower electronic states, 2 runs (20 to 28 atoms): 17 to 29 s each on one H200.", "r²SCAN+rVV10 single point of the bulk crystal in our DFT code, with a search for lower electronic states (3 atoms): 4 s on 16 vCPUs (AMD EPYC).", "rev-vdW-DF2 single point of the bulk crystal in our DFT code, with a search for lower electronic states (3 atoms): 3 s on 16 vCPUs (AMD EPYC).", "RPBE single point of the bulk crystal in our DFT code, with a search for lower electronic states (3 atoms): 4 s on 16 vCPUs (AMD EPYC).", "HSE06-D3(BJ) single point of the bulk crystal in our DFT code, with a search for lower electronic states (3 atoms): 34 s on 16 vCPUs (AMD EPYC).", "ωB97M-V single point of the bulk crystal in our DFT code, with a search for lower electronic states (3 atoms): 17 s on one H200."]}